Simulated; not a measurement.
{"material": "amorphous Hf₀.₇P₀.₃O₂.₁₅ on GaN", "family": "amorphous insulators on GaN and silicon carbide", "design": {"channel": "GaN", "host": "Hf", "guest": "P", "share": 0.3, "nitrogen": 0}, "what": "one cell of amorphous Hf₀.₇P₀.₃O₂.₁₅", "formula": "Hf23O71P10", "method": "Quenched from the melt with the learned potential PET-MAD, which also gave the vibrations, and relaxed with its cell in r²SCAN (our DFT code). The gap with vibrations is from one snapshot, so its difference from the gap at rest is noisy. A gap is at Γ. It passes over one filled level for every 20 anions, and up to as many empty ones that are spread over fewer than ten atoms. The optical permittivity is from r²SCAN in VASP.", "check_against_measurements": {"summary": "Barriers for holes were compared with 18 photoemission values from three groups, mostly of simple oxides on GaN. A change of insulator within one group's values was 0.63 eV off, against 1.03 eV for predicting no change, but among the metal oxides alone it was hardly better than predicting no change. Barriers for electrons failed the same check (1.6 eV off, no better than no change), and oxynitrides, the interface's own dipole and the other properties are unchecked.", "properties": {"barrier for holes": {"bar": "missed, with an error in a change of 0.63 eV, where 0.5 was allowed and predicting no change gives 1.03", "least_change_taken_as_resolved": "0.65 eV"}}, "failed": {"barrier for electrons": "an error in a change of 1.63 eV, against a bar of 0.50 and 1.60 for predicting no change"}}, "known_limit": "Against 12 measured cases on GaN and SiC, ten of this method's conduction edges were within about 0.8 eV, as often high as low. MgO's was about 3 eV too low, and that of an oxide of Al and Ti 1.5 eV too high. So a change in the barrier for electrons between insulators was no better than predicting none.", "caveats": ["By our own rule, a cell is partly crystallised if its cations' strongest Bragg peak is over half a perfect crystal's. Glassy ones have 0.15 to 0.4 of it, and some lie between.", "The hybrid's gaps of these glasses can miss those of real films by about 2 eV either way. Silica's is 9.9 eV against a measured 8.9 (Afanas'ev and Stesmans, 2000), and MgO's barriers on GaN are 2.3 eV for holes and 0.1 for electrons, against a measured 1.2 and 2.8 (Supardan and colleagues, 2019)."], "quench_ps": 13.8, "partly_crystallised": false, "density_g_cm3": 5.997, "optical_permittivity_zz": 3.122, "gap_ev": {"r2scan": 5.119, "hse06": 5.795, "dielectric_dependent_pbe0": 7.25, "dielectric_dependent_pbe0_with_vibrations": 7.013}, "cations": {"Hf": {"anions_around": 6.0, "median_bond_angstrom": 2.088}, "P": {"anions_around": 4.0, "median_bond_angstrom": 1.53}}, "largest_force_left_ev_angstrom": 0.013, "structure_from_learned_potential": {"lattice_angstrom": [[11.555, 0.0, 0.0], [0.0, 11.555, 0.0], [0.0, 0.0, 11.555]], "sites_fractional": [["Hf", 0.1969, 0.6379, 0.0113], ["Hf", 0.1831, 0.3979, 0.5615], ["O", 0.4889, 0.9941, 0.7439], ["O", 0.0865, 0.1111, 0.8891], ["O", 0.3294, 0.123, 0.5994], ["O", 0.5496, 0.1078, 0.9197], ["O", 0.6307, 0.6543, 0.0532], ["P", 0.2808, 0.6497, 0.7058], ["O", 0.8669, 0.3826, 0.6102], ["O", 0.8384, 0.9183, 0.763], ["Hf", 0.4333, 0.5346, 0.5234], ["O", 0.0154, 0.7018, 0.4002], ["O", 0.5818, 0.7442, 0.8744], ["P", 0.847, 0.2845, 0.842], ["Hf", 0.5129, 0.8013, 0.0445], ["Hf", 0.1515, 0.9782, 0.3009], ["O", 0.9298, 0.6318, 0.7222], ["O", 0.7143, 0.5629, 0.8638], ["O", 0.3891, 0.71, 0.6555], ["O", 0.7107, 0.586, 0.6104], ["O", 0.4971, 0.4479, 0.6681], ["Hf", 0.0026, 0.3063, 0.2937], ["Hf", 0.9872, 0.0151, 0.7687], ["O", 0.275, 0.8567, 0.3443], ["P", 0.7209, 0.2481, 0.2072], ["O", 0.0448, 0.1321, 0.2559], ["O", 0.0567, 0.7076, 0.9563], ["P", 0.453, 0.0285, 0.8653], ["O", 0.8052, 0.2197, 0.9496], ["O", 0.996, 0.927, 0.3291], ["O", 0.1574, 0.4704, 0.0416], ["O", 0.1592, 0.9863, 0.1287], ["O", 0.2599, 0.9118, 0.5796], ["O", 0.5452, 0.6744, 0.4992], ["Hf", 0.622, 0.2586, 0.9305], ["O", 0.5216, 0.2325, 0.7063], ["Hf", 0.3393, 0.7077, 0.2434], ["P", 0.4586, 0.3433, 0.7395], ["O", 0.6462, 0.9097, 0.0612], ["O", 0.7252, 0.33, 0.7951], ["O", 0.7461, 0.6881, 0.4236], ["O", 0.1646, 0.6535, 0.1937], ["P", 0.6759, 0.6707, 0.9296], ["Hf", 0.7918, 0.9438, 0.5974], ["O", 0.0491, 0.8557, 0.7404], ["O", 0.286, 0.5293, 0.6433], ["O", 0.5449, 0.4355, 0.4295], ["Hf", 0.0389, 0.08, 0.0603], ["O", 0.8433, 0.7932, 0.1963], ["O", 0.6844, 0.0714, 0.6124], ["O", 0.4912, 0.3608, 0.8697], ["O", 0.9328, 0.0599, 0.6006], ["O", 0.3802, 0.5385, 0.2237], ["Hf", 0.2141, 0.1965, 0.7881], ["O", 0.903, 0.1965, 0.7599], ["Hf", 0.9471, 0.7744, 0.8469], ["P", 0.2299, 0.0401, 0.5735], ["O", 0.1775, 0.0681, 0.4552], ["O", 0.3378, 0.7239, 0.0588], ["O", 0.0726, 0.3044, 0.4605], ["Hf", 0.8095, 0.8879, 0.064], ["O", 0.2054, 0.309, 0.9165], ["O", 0.1583, 0.4033, 0.2864], ["Hf", 0.3805, 0.8179, 0.498], ["O", 0.7904, 0.9507, 0.4077], ["O", 0.3271, 0.3256, 0.7209], ["O", 0.09, 0.5343, 0.5108], ["O", 0.9147, 0.3972, 0.8502], ["O", 0.8894, 0.2095, 0.409], ["Hf", 0.8106, 0.4964, 0.7241], ["P", 0.674, 0.6891, 0.5346], ["Hf", 0.872, 0.0677, 0.3087], ["O", 0.1061, 0.2889, 0.6743], ["O", 0.8848, 0.0333, 0.1328], ["O", 0.3434, 0.6557, 0.4223], ["O", 0.6816, 0.8024, 0.6002], ["O", 0.9484, 0.473, 0.2873], ["O", 0.4833, 0.9478, 0.4949], ["O", 0.4679, 0.2847, 0.2896], ["O", 0.6774, 0.3277, 0.3113], ["O", 0.9535, 0.9351, 0.9493], ["O", 0.7076, 0.1241, 0.2482], ["Hf", 0.0229, 0.6934, 0.5829], ["Hf", 0.9512, 0.2384, 0.5761], ["Hf", 0.3304, 0.3902, 0.2673], ["P", 0.5596, 0.3134, 0.3809], ["O", 0.8487, 0.2755, 0.1916], ["O", 0.5624, 0.2187, 0.469], ["O", 0.4317, 0.9276, 0.9457], ["O", 0.3216, 0.4076, 0.4541], ["O", 0.2699, 0.6348, 0.8352], ["O", 0.7932, 0.7463, 0.9407], ["Hf", 0.0817, 0.5626, 0.3219], ["Hf", 0.8715, 0.7972, 0.3643], ["O", 0.9121, 0.8154, 0.5466], ["O", 0.1463, 0.0631, 0.6769], ["Hf", 0.5216, 0.0888, 0.5913], ["O", 0.0745, 0.2702, 0.0866], ["P", 0.1801, 0.3396, 0.041], ["O", 0.3426, 0.1033, 0.8587], ["O", 0.2873, 0.3111, 0.1146], ["O", 0.1782, 0.7111, 0.6505], ["O", 0.4824, 0.7887, 0.2144], ["O", 0.6446, 0.2795, 0.1025]]}, "structure_after_r2scan": {"lattice_angstrom": [[11.985, -0.071, -0.022], [-0.071, 11.487, 0.078], [-0.022, 0.078, 11.165]], "sites_fractional": [["Hf", 0.2022, 0.6403, 0.0078], ["Hf", 0.1798, 0.4009, 0.5244], ["O", 0.48, 0.0001, 0.751], ["O", 0.0886, 0.1099, 0.8872], ["O", 0.329, 0.1295, 0.6092], ["O", 0.5353, 0.1083, 0.9362], ["O", 0.6349, 0.652, 0.0571], ["P", 0.2758, 0.6366, 0.7007], ["O", 0.8794, 0.3879, 0.6061], ["O", 0.8442, 0.9219, 0.7694], ["Hf", 0.4355, 0.5335, 0.5271], ["O", 0.0053, 0.704, 0.3963], ["O", 0.59, 0.7387, 0.8678], ["P", 0.8491, 0.2796, 0.8419], ["Hf", 0.5174, 0.7964, 0.0435], ["Hf", 0.1436, 0.9724, 0.3039], ["O", 0.9321, 0.6282, 0.726], ["O", 0.7189, 0.5577, 0.8667], ["O", 0.3828, 0.6993, 0.6555], ["O", 0.7142, 0.5856, 0.6114], ["O", 0.4974, 0.4505, 0.6767], ["Hf", 0.9963, 0.3071, 0.279], ["Hf", 0.9926, 0.0127, 0.7635], ["O", 0.2718, 0.8561, 0.3477], ["P", 0.7207, 0.2489, 0.2061], ["O", 0.0403, 0.1274, 0.2524], ["O", 0.0657, 0.7097, 0.9526], ["P", 0.4427, 0.0305, 0.8767], ["O", 0.8015, 0.2052, 0.9449], ["O", 0.9912, 0.9259, 0.3367], ["O", 0.1552, 0.475, 0.0521], ["O", 0.1523, 0.9769, 0.1282], ["O", 0.267, 0.9146, 0.5881], ["O", 0.5456, 0.6737, 0.5092], ["Hf", 0.6264, 0.2486, 0.9208], ["O", 0.5325, 0.2362, 0.7274], ["Hf", 0.3395, 0.7115, 0.2405], ["P", 0.4676, 0.3474, 0.7586], ["O", 0.6457, 0.9082, 0.0546], ["O", 0.7351, 0.3235, 0.7836], ["O", 0.7341, 0.692, 0.4176], ["O", 0.1695, 0.6671, 0.1924], ["P", 0.6795, 0.6668, 0.9295], ["Hf", 0.7884, 0.9444, 0.6005], ["O", 0.0408, 0.8458, 0.7249], ["O", 0.2816, 0.5176, 0.6354], ["O", 0.551, 0.4431, 0.4301], ["Hf", 0.0367, 0.0716, 0.0579], ["O", 0.8391, 0.7985, 0.1893], ["O", 0.6781, 0.0665, 0.6209], ["O", 0.5109, 0.3721, 0.8878], ["O", 0.9315, 0.0594, 0.5955], ["O", 0.3745, 0.5405, 0.2127], ["Hf", 0.2179, 0.2015, 0.785], ["O", 0.9139, 0.1971, 0.7607], ["Hf", 0.9484, 0.7697, 0.8511], ["P", 0.2365, 0.0427, 0.5759], ["O", 0.1905, 0.0696, 0.4508], ["O", 0.3435, 0.7216, 0.051], ["O", 0.066, 0.2937, 0.4464], ["Hf", 0.8036, 0.894, 0.0543], ["O", 0.1868, 0.3155, 0.9136], ["O", 0.1686, 0.4203, 0.3138], ["Hf", 0.3796, 0.8205, 0.4997], ["O", 0.7889, 0.9498, 0.4079], ["O", 0.3434, 0.323, 0.7528], ["O", 0.0874, 0.5409, 0.5046], ["O", 0.911, 0.3937, 0.8609], ["O", 0.8858, 0.212, 0.4042], ["Hf", 0.8138, 0.4946, 0.7234], ["P", 0.6709, 0.6897, 0.5365], ["Hf", 0.8719, 0.067, 0.3076], ["O", 0.1222, 0.294, 0.6588], ["O", 0.8811, 0.0361, 0.1266], ["O", 0.3512, 0.6562, 0.4203], ["O", 0.6813, 0.8032, 0.6042], ["O", 0.959, 0.4751, 0.2633], ["O", 0.4797, 0.9527, 0.4981], ["O", 0.473, 0.2981, 0.2812], ["O", 0.6774, 0.3279, 0.3126], ["O", 0.9625, 0.9305, 0.9502], ["O", 0.711, 0.1236, 0.2489], ["Hf", 0.0211, 0.7007, 0.586], ["Hf", 0.955, 0.2414, 0.5723], ["Hf", 0.3312, 0.3921, 0.264], ["P", 0.5601, 0.3214, 0.3789], ["O", 0.8434, 0.2804, 0.1871], ["O", 0.5557, 0.2249, 0.4715], ["O", 0.4271, 0.923, 0.9548], ["O", 0.3365, 0.4011, 0.4527], ["O", 0.2666, 0.6174, 0.8344], ["O", 0.7947, 0.7439, 0.9382], ["Hf", 0.079, 0.5724, 0.3136], ["Hf", 0.8638, 0.7954, 0.3642], ["O", 0.8982, 0.8075, 0.5505], ["O", 0.1475, 0.0629, 0.6744], ["Hf", 0.5223, 0.0912, 0.5966], ["O", 0.0635, 0.2782, 0.0916], ["P", 0.1686, 0.3432, 0.0428], ["O", 0.334, 0.1003, 0.8707], ["O", 0.2686, 0.3043, 0.12], ["O", 0.1786, 0.7036, 0.6489], ["O", 0.4812, 0.7915, 0.2168], ["O", 0.6477, 0.2788, 0.0974]]}, "run_times": ["r²SCAN and HSE06 on the channel's crystal in our DFT code (4 atoms): 11 s on 16 vCPUs (Intel Xeon).", "melt, quench and vibrations of the glass with PET-MAD, 6 runs (104 atoms): 1,582 to 1,997 s each on 4 vCPUs (AMD EPYC).", "r²SCAN relaxation of the glass in our DFT code, 6 runs (104 atoms): 281 to 667 s each on 16 vCPUs (AMD EPYC, Intel Xeon).", "levels of the glass in our DFT code, once with HSE06 and twice with dielectric-dependent PBE0, 6 runs (104 atoms): 395 to 1,050 s each on 16 vCPUs (AMD EPYC, Intel Xeon).", "melt and quench of the insulator on the channel with PET-MAD, 10 runs (284 atoms): 604 to 2,083 s each on 16 vCPUs (AMD EPYC, Intel Xeon).", "r²SCAN relaxation of the stack in our DFT code, 10 runs (374 atoms): 382 to 933 s each on 16 vCPUs (AMD EPYC, Intel Xeon)."]}